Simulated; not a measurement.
{"formula": "SbTeSe3", "space_group": "P2_1/m", "property": "lattice thermal conductivity", "of": {"temperature_K": 300}, "method": {"name": "harmonic phonons by finite displacements in r²SCAN+rVV10", "program": "Our DFT code for the forces and phonopy 4.13 for the interpolation, with our own scripts for the force constants and sums", "known_error": "In our tests of r²SCAN, 11 of 136 crystals with a measured structure had an imaginary mode, and in 7 crystals whose lowest mode was at 20i to 73i cm⁻¹, VASP's lay within 9 cm⁻¹ of it."}, "notes": ["The electrons are smeared by 0.15 eV, which weakens any anomaly that comes from the Fermi surface.", "In a metal an imaginary mode can depend on the functional: in our test on a compound without moments, one of about 70i cm⁻¹ in r²SCAN was a real 75 in PBEsol.", "The k-points can move a metal's low modes far: in our tests a denser mesh raised one by half in one metal, and made a large imaginary one real in another.", "Wavevectors q are in the reciprocal axes of the conventional cell.", "The values leave out spin–orbit coupling."], "caution": "Some of these results are doubtful; see the notes after them.", "structure": {"cell": {"a": 5.43, "b": 4.465, "c": 13.124, "beta": 86.29}, "sites": [["Sb", "2e", -0.0084, 0.25, 0.1256], ["Te", "2e", 0.0737, 0.25, 0.6335], ["Se", "2e", 0.3298, 0.25, 0.7942], ["Se", "2e", 0.7371, 0.25, 0.9677], ["Se", "2e", 0.7355, 0.25, 0.4365]], "relaxed_in": "r²SCAN+rVV10", "starting_structure": "a calculated one from the Alexandria database"}, "values": {"conductivity_W_per_m_K": null}, "ground_state": {"method": "r²SCAN+rVV10", "program": "our DFT code", "energy_above_hull_meV_per_atom": 116, "magnetic_order": "none"}, "notes_on_the_results": {"notes": ["No conductivity was calculated, since the Boltzmann equation needs every phonon to be real.", "The imaginary modes weren't calculated again with more k-points, although too few can make one where the bands are steep.", "There are imaginary modes at 8 of the 8 wavevectors that were calculated. The lowest calculated mode is 61i cm⁻¹ at q = (1/2, 1/2, 0). It has 69% of its kinetic energy on Se and 26% on Sb. Se moves furthest. So the crystal, as calculated, would distort at 0 K, unless zero-point motion prevents it. Heat can make such a structure stable, which harmonic phonons can't show.", "The remaining notes are on the crystal's structure and ground state.", "The crystal's relaxation moved far from the starting structure."]}, "run_times": {"this_property": ["Our DFT code, r²SCAN+rVV10 single point, 83 runs: from 14 s (10 atoms, 192 k-points) to 60 s (20 atoms, 96 k-points) on 16 vCPUs (AMD EPYC), summing to 54 min.", "phonopy, phonon spectrum and thermal properties from given force constants (10 atoms): 2 s on 4 vCPUs (AMD EPYC).", "phonopy, phonon density of states from given force constants (10 atoms): 1 s on 4 vCPUs (AMD EPYC).", "Together these used 14 vCPU-hours."]}}